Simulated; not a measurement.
{"formula": "Rb2CuCl3", "space_group": "Pnma", "property": "orbital make-up of the electronic states", "method": {"name": "r²SCAN+rVV10, with Löwdin's projections of the states", "program": "our DFT code", "known_error": "In our tests on 61 crystals, our DFT code and VASP agreed within 0.05 eV on a centre and 1 point on a share nine times in ten, but another choice of orbitals often changes a share by 10 to 60% of itself, and typically moves a centre by 0.1 eV, or by 0.3 for an early metal's d and 0.7 for a metal's p."}, "notes": ["Our DFT code projects the states on free atoms' orbitals, made orthogonal by Löwdin's method, and our own script averages over energy, so counts and shares are approximate.", "A shell's centre is the mean energy of the middle 80% of its filled states, over all its element's atoms, and its marks are the means around their 10% and 90% points. Its count includes its share of the bonds, so a formally empty shell has one too.", "Energies are from the valence-band top, and states are counted down to −12 eV, or −17 for Rb 4p and Cl 3p. A shell may have gaps between its marks, so its centre is a mean and needn't be a level. Weight in a distant band can pull a mark far out, and the centre too.", "The shares of the highest filled and the lowest empty state are means over any states that are degenerate with them. Those within 0.3 eV can differ, since a flatter band nearby can outweigh that state.", "These states are calculated without spin–orbit coupling, which would split Rb 4p.", "The remaining notes are on the crystal's structure and ground state.", "r²SCAN binds monovalent Cu in halides too weakly against divalent Cu and the metal, by 0.3 to 0.5 eV for each Cu atom in our tests against measurement. So it makes the real CuCl, CuBr and CuI unstable, and halides with less Cu too stable.", "r²SCAN+rVV10 puts Cu's and Ag's filled d levels too high, so such a compound's gap is typically 1 to 2 eV too narrow, and can close."], "caution": "Some of these results are doubtful; see the notes after them.", "structure": {"cell": {"a": 12.412, "b": 4.136, "c": 12.903}, "sites": [["Rb", "4c", 0.0141, 0.25, 0.1727], ["Rb", "4c", 0.1718, 0.25, 0.5273], ["Cu", "4c", 0.2559, 0.25, 0.8088], ["Cl", "4c", 0.1401, 0.25, 0.9501], ["Cl", "4c", 0.274, 0.25, 0.2223], ["Cl", "4c", 0.4353, 0.25, 0.8607]], "relaxed_in": "r²SCAN+rVV10", "starting_structure": "a calculated one from the Materials Project"}, "values": {"filled_shells": {"Rb 4p": {"electrons_per_atom": 6.0, "centre_eV": -10.79, "lower_mark_eV": -10.9, "upper_mark_eV": -10.7}, "Cu 3d": {"electrons_per_atom": 9.9, "centre_eV": -0.56, "lower_mark_eV": -2.6, "upper_mark_eV": -0.1}, "Cl 3p": {"electrons_per_atom": 5.7, "centre_eV": -3.64, "lower_mark_eV": -4.7, "upper_mark_eV": -2.3}}, "shares_within_0.3_eV_of_the_valence_band_top_percent": {"Cu 3d": 81, "Cl 3p": 16, "the rest": 2}, "shares_within_0.3_eV_of_the_conduction_band_bottom_percent": {"Cl 3p": 5, "Cu 3d": 1, "the rest": 94}, "shares_of_the_highest_filled_state_percent": {"Cu 3d": 78, "Cl 3p": 19, "the rest": 3}, "shares_of_the_lowest_empty_state_percent": {"Cl 3p": 3, "Cu 3d": 1, "the rest": 96}}, "ground_state": {"method": "r²SCAN+rVV10", "program": "our DFT code", "energy_above_hull_meV_per_atom": 5, "magnetic_order": "none"}, "notes_on_the_results": {"notes": ["The highest energy at which Rb 4p holds most of the states is −10.59 eV, and the next band begins 5.05 eV above that.", "The rest of the states lies in shells that aren't named, such as most elements' outer s, or in no orbital, as between the atoms. At the conduction-band bottom it is so large that the named shells are a poor description. Most metals' empty p shells aren't projected on, so their neighbours' counts and shares take in part of that weight."]}, "run_times": {"this_property": ["Our DFT code, r²SCAN+rVV10 single point with density of states (24 atoms, 54 k-points, 350-point k-mesh for the density of states): 62 s on 16 vCPUs (AMD EPYC)."]}}